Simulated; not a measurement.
{"formula": "Ba2Mg3AgSn4", "space_group": "P-4m2", "property": "orbital make-up of the electronic states", "method": {"name": "r²SCAN, with Löwdin's projections of the states", "program": "our DFT code", "known_error": "In our tests on 61 crystals, our DFT code and VASP agreed within 0.05 eV on a centre and 1 point on a share nine times in ten, but another choice of orbitals often changes a share by 10 to 60% of itself, and typically moves a centre by 0.1 eV, or by 0.3 for an early metal's d and 0.7 for a metal's p."}, "notes": ["Our DFT code projects the states on free atoms' orbitals, made orthogonal by Löwdin's method, and our own script averages over energy, so counts and shares are approximate.", "A shell's centre is the mean energy of the middle 80% of its filled states, over all its element's atoms, and its marks are the means around their 10% and 90% points. Its count includes its share of the bonds, so a formally empty shell has one too.", "Energies are from the Fermi level, and states are counted down to −12 eV, or −17 for Ba 5p, Sn 5s and Sn 5p. A shell may have gaps between its marks, so its centre is a mean and needn't be a level. Weight in a distant band can pull a mark far out, and the centre too.", "Densities of states are of both spins, and are converged to about 5%, except beside narrow peaks and in dips. Those at the Fermi level are averaged over about 0.1 eV, so beside a steep edge they take in its tail.", "The rest of the states lies in shells that aren't named, such as most elements' outer s, or in no orbital, as between the atoms. Most metals' empty p shells aren't projected on, so their neighbours' counts and shares take in part of that weight.", "The empty d shell of Ba is projected on for the shares, and not for the counts.", "The d shell of Ba is wide enough to take in part of the neighbours' states, so its weight at the Fermi level can be too high.", "These states are calculated without spin–orbit coupling, which would split Ba 5p and Sn 5p."], "values": {"filled_shells": {"Ba 5p": {"electrons_per_atom": 6.0, "centre_eV": -13.77, "lower_mark_eV": -13.8, "upper_mark_eV": -13.7}, "Ag 4d": {"electrons_per_atom": 9.8, "centre_eV": -4.51, "lower_mark_eV": -4.7, "upper_mark_eV": -3.8}, "Sn 5s": {"electrons_per_atom": 1.7, "centre_eV": -7.08, "lower_mark_eV": -8.6, "upper_mark_eV": -3.2}, "Sn 5p": {"electrons_per_atom": 3.8, "centre_eV": -1.88, "lower_mark_eV": -4.6, "upper_mark_eV": -0.4}}, "states_at_the_fermi_level_per_eV_per_atom": 0.33, "mean_states_per_eV_per_atom_in_ranges_from_the_fermi_level": {"−1.5 to 0 eV": 0.59, "−0.3 to 0 eV": 0.43, "0 to 0.3 eV": 0.25, "0 to 1.5 eV": 0.19}, "shares_at_the_fermi_level_percent": {"Sn 5p": 68, "Ba 5d": 17, "Ag 4d": 3, "Sn 5s": 3, "the rest": 8}, "states_at_the_fermi_level_per_eV_per_atom_of_its_element": {"Ba 5d": 0.29, "Ag 4d": 0.11, "Sn 5s": 0.027, "Sn 5p": 0.56}}, "structure": {"cell": {"a": 4.861, "c": 12.105}, "sites": [["Ba", "2g", 0, 0.5, 0.2433], ["Mg", "1a", 0, 0, 0], ["Mg", "2g", 0, 0.5, 0.6371], ["Ag", "1b", 0.5, 0.5, 0], ["Sn", "1c", 0.5, 0.5, 0.5], ["Sn", "1d", 0, 0, 0.5], ["Sn", "2g", 0, 0.5, 0.87]], "relaxed_in": "r²SCAN", "starting_structure": "a calculated one from the Alexandria database"}, "ground_state": {"method": "r²SCAN", "program": "our DFT code", "energy_above_hull_meV_per_atom": 52, "magnetic_order": "none"}, "notes_on_the_results": {"notes": ["Within 1.5 eV of the Fermi level the density of states, per eV and atom and averaged over about 0.1 eV, is highest (0.75) at −0.85 eV. Within 1.5 eV of the Fermi level it is lowest (0.12) at +1.00 eV."]}, "run_times": {"this_property": ["Our DFT code, r²SCAN single point with density of states, 2 runs (10 atoms, 147 k-points, 1,176-point k-mesh for the density of states): 32 to 52 s each on 16 vCPUs (AMD EPYC).", "Of these, the runs added for the analysis of the shells (methods run: r²SCAN) used 8.5 vCPU-minutes.", "Of these, the runs added for the analysis of the Fermi level (methods run: r²SCAN) used 14 vCPU-minutes.", "A calculation may also rest on runs that weren't added for it."]}}